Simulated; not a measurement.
{"material": "amorphous Er₀.₆La₀.₄O₁.₅ on 4H-SiC", "family": "amorphous insulators on GaN and silicon carbide", "design": {"channel": "4H-SiC", "host": "Er", "guest": "La", "share": 0.4, "nitrogen": 0}, "what": "one periodic stack of amorphous Er₀.₆La₀.₄O₁.₅ and 4H-SiC(0001), with two interfaces", "formula": "Er22La14C120H24O66Si120", "method": "Quenched from the melt with the learned potential PET-MAD, and partly relaxed in r²SCAN (our DFT code) with the channel's inner planes held. The barriers use this stack's line-up, HSE06 edges for the channel, and dielectric-dependent PBE0 edges for the vibrating glass. The channel is two mirrored halves, whose backs are capped with hydrogen and face each other across a gap.", "check_against_measurements": {"summary": "Barriers for holes were compared with 18 photoemission values from three groups, mostly of simple oxides on GaN. A change of insulator within one group's values was 0.63 eV off, against 1.03 eV for predicting no change, but among the metal oxides alone it was hardly better than predicting no change. Barriers for electrons failed the same check (1.6 eV off, no better than no change), and oxynitrides, the interface's own dipole and the other properties are unchecked.", "properties": {"barrier for holes": {"bar": "missed, with an error in a change of 0.63 eV, where 0.5 was allowed and predicting no change gives 1.03", "least_change_taken_as_resolved": "0.65 eV"}}, "failed": {"barrier for electrons": "an error in a change of 1.63 eV, against a bar of 0.50 and 1.60 for predicting no change"}}, "known_limit": "Against 12 measured cases on GaN and SiC, ten of this method's conduction edges were within about 0.8 eV, as often high as low. MgO's was about 3 eV too low, and that of an oxide of Al and Ti 1.5 eV too high. So a change in the barrier for electrons between insulators was no better than predicting none. Where our DFT code holds a lanthanide's 4f shell in the core, it uses pslibrary's PAW files with an added f projector. That projector was set by agreement with VASP, so a repeat in VASP isn't wholly independent.", "caveats": ["The learned potential treated Er as Y. DFT has Er with its 4f shell in the core, so the edges leave out any 4f levels.", "By our own rule, a cell is partly crystallised if its cations' strongest Bragg peak is over half a perfect crystal's. Glassy ones have 0.15 to 0.4 of it, and some lie between.", "The hybrid's gaps of these glasses can miss those of real films by about 2 eV either way. Silica's is 9.9 eV against a measured 8.9 (Afanas'ev and Stesmans, 2000), and MgO's barriers on GaN are 2.3 eV for holes and 0.1 for electrons, against a measured 1.2 and 2.8 (Supardan and colleagues, 2019)."], "quench_ps": 13.8, "partly_crystallised": false, "strongest_bragg_peak_of_the_cations": 0.347, "barriers_ev": {"electrons": 0.813, "holes": 1.495}, "r2scan_gap_at_one_k_point_ev": 1.489, "largest_force_left_ev_angstrom": 0.111, "structure_from_learned_potential": {"lattice_angstrom": [[9.228, 5.328, 0.0], [-9.228, 5.328, 0.0], [0.0, 0.0, 45.619]], "sites_fractional": [["Si", 0.9997, 0.504, 0.6011], ["Si", 0.1638, 0.8359, 0.6018], ["Si", 0.0009, 0.0038, 0.6032], ["Si", 0.1651, 0.3335, 0.6022], ["Si", 0.3314, 0.6671, 0.602], ["Si", 0.3371, 0.1674, 0.6012], ["Si", 0.5009, 0.5017, 0.6003], ["Si", 0.6681, 0.8356, 0.6028], ["Si", 0.4978, 0.9997, 0.5967], ["Si", 0.6689, 0.339, 0.6003], ["Si", 0.836, 0.6732, 0.6026], ["Si", 0.8256, 0.1629, 0.6004], ["C", 0.1669, 0.6693, 0.5874], ["C", 0.3306, 0.9995, 0.5864], ["C", 0.1685, 0.1688, 0.5881], ["C", 0.3317, 0.5007, 0.5877], ["C", 0.4999, 0.8323, 0.5873], ["C", 0.5009, 0.3351, 0.5864], ["C", 0.6678, 0.6695, 0.5876], ["C", 0.833, 0.0004, 0.5876], ["C", 0.664, 0.1693, 0.5859], ["C", 0.835, 0.5053, 0.5871], ["C", 0.9998, 0.8375, 0.5875], ["C", 0.9975, 0.3333, 0.588], ["Si", 0.1665, 0.6671, 0.546], ["Si", 0.3325, 0.9997, 0.5452], ["Si", 0.1667, 0.167, 0.5463], ["Si", 0.3326, 0.4999, 0.546], ["Si", 0.5001, 0.8328, 0.5456], ["Si", 0.5, 0.3337, 0.5455], ["Si", 0.6674, 0.6675, 0.5461], ["Si", 0.8336, 0.9996, 0.5462], ["Si", 0.6661, 0.1671, 0.5449], ["Si", 0.8337, 0.5015, 0.5458], ["Si", 0.9996, 0.8341, 0.5462], ["Si", 0.9998, 0.3333, 0.5461], ["C", 0.1667, 0.5, 0.5319], ["C", 0.3333, 0.8333, 0.5319], ["C", 0.1667, 1.0, 0.5319], ["C", 0.3333, 0.3333, 0.5319], ["C", 0.5, 0.6667, 0.5319], ["C", 0.5, 0.1667, 0.5319], ["C", 0.6667, 0.5, 0.5319], ["C", 0.8333, 0.8333, 0.5319], ["C", 0.6667, 1.0, 0.5319], ["C", 0.8333, 0.3333, 0.5319], ["C", 0.0, 0.6667, 0.5319], ["C", 0.0, 0.1667, 0.5319], ["Si", 0.1667, 0.5, 0.4903], ["Si", 0.3333, 0.8333, 0.4903], ["Si", 0.1667, 1.0, 0.4903], ["Si", 0.3333, 0.3333, 0.4903], ["Si", 0.5, 0.6667, 0.4903], ["Si", 0.5, 0.1667, 0.4903], ["Si", 0.6667, 0.5, 0.4903], ["Si", 0.8333, 0.8333, 0.4903], ["Si", 0.6667, 1.0, 0.4903], ["Si", 0.8333, 0.3333, 0.4903], ["Si", 0.0, 0.6667, 0.4903], ["Si", 0.0, 0.1667, 0.4903], ["C", 0.1667, 0.6667, 0.4765], ["C", 0.3333, 0.0, 0.4765], ["C", 0.1667, 0.1667, 0.4765], ["C", 0.3333, 0.5, 0.4765], ["C", 0.5, 0.8333, 0.4765], ["C", 0.5, 0.3333, 0.4765], ["C", 0.6667, 0.6667, 0.4765], ["C", 0.8333, 0.0, 0.4765], ["C", 0.6667, 0.1667, 0.4765], ["C", 0.8333, 0.5, 0.4765], ["C", 0.0, 0.8333, 0.4765], ["C", 0.0, 0.3333, 0.4765], ["Si", 0.1667, 0.6667, 0.4351], ["Si", 0.3333, 0.0, 0.4351], ["Si", 0.1667, 0.1667, 0.4351], ["Si", 0.3333, 0.5, 0.4351], ["Si", 0.5, 0.8333, 0.4351], ["Si", 0.5, 0.3333, 0.4351], ["Si", 0.6667, 0.6667, 0.4351], ["Si", 0.8333, 0.0, 0.4351], ["Si", 0.6667, 0.1667, 0.4351], ["Si", 0.8333, 0.5, 0.4351], ["Si", 0.0, 0.8333, 0.4351], ["Si", 0.0, 0.3333, 0.4351], ["C", 1.0, 0.5, 0.4215], ["C", 0.1667, 0.8333, 0.4215], ["C", 0.0, 0.0, 0.4215], ["C", 0.1667, 0.3333, 0.4215], ["C", 0.3333, 0.6667, 0.4215], ["C", 0.3333, 0.1667, 0.4215], ["C", 0.5, 0.5, 0.4215], ["C", 0.6667, 0.8333, 0.4215], ["C", 0.5, 1.0, 0.4215], ["C", 0.6667, 0.3333, 0.4215], ["C", 0.8333, 0.6667, 0.4215], ["C", 0.8333, 0.1667, 0.4215], ["Si", 1.0, 0.5, 0.38], ["Si", 0.1667, 0.8333, 0.38], ["Si", 0.0, 0.0, 0.38], ["Si", 0.1667, 0.3333, 0.38], ["Si", 0.3333, 0.6667, 0.38], ["Si", 0.3333, 0.1667, 0.38], ["Si", 0.5, 0.5, 0.38], ["Si", 0.6667, 0.8333, 0.38], ["Si", 0.5, 1.0, 0.38], ["Si", 0.6667, 0.3333, 0.38], ["Si", 0.8333, 0.6667, 0.38], ["Si", 0.8333, 0.1667, 0.38], ["C", 0.1667, 0.6667, 0.3661], ["C", 0.3333, 0.0, 0.3661], ["C", 0.1667, 0.1667, 0.3661], ["C", 0.3333, 0.5, 0.3661], ["C", 0.5, 0.8333, 0.3661], ["C", 0.5, 0.3333, 0.3661], ["C", 0.6667, 0.6667, 0.3661], ["C", 0.8333, 0.0, 0.3661], ["C", 0.6667, 0.1667, 0.3661], ["C", 0.8333, 0.5, 0.3661], ["C", 0.0, 0.8333, 0.3661], ["C", 0.0, 0.3333, 0.3661], ["H", 0.1667, 0.6667, 0.3427], ["H", 0.3333, 0.0, 0.3427], ["H", 0.1667, 0.1667, 0.3427], ["H", 0.3333, 0.5, 0.3427], ["H", 0.5, 0.8333, 0.3427], ["H", 0.5, 0.3333, 0.3427], ["H", 0.6667, 0.6667, 0.3427], ["H", 0.8333, 0.0, 0.3427], ["H", 0.6667, 0.1667, 0.3427], ["H", 0.8333, 0.5, 0.3427], ["H", 0.0, 0.8333, 0.3427], ["H", 0.0, 0.3333, 0.3427], ["Si", 0.001, 0.5003, 0.9996], ["Si", 0.1685, 0.8339, 0.0024], ["Si", 0.0018, 0.0029, 0.0006], ["Si", 0.1685, 0.3329, 0.9987], ["Si", 0.3317, 0.6658, 0.0003], ["Si", 0.3355, 0.166, 0.9998], ["Si", 0.5029, 0.5012, 0.9977], ["Si", 0.6695, 0.8344, 0.0001], ["Si", 0.5013, 0.0017, 0.0001], ["Si", 0.6714, 0.337, 0.9976], ["Si", 0.8384, 0.6727, 0.0006], ["Si", 0.8337, 0.1633, 0.9993], ["C", 0.1664, 0.6656, 0.0145], ["C", 0.3359, 0.001, 0.0147], ["C", 0.1691, 0.1678, 0.0139], ["C", 0.3357, 0.5005, 0.013], ["C", 0.5006, 0.8334, 0.0136], ["C", 0.5035, 0.3351, 0.0125], ["C", 0.6671, 0.6668, 0.0136], ["C", 0.8344, 0.9997, 0.0144], ["C", 0.6691, 0.1693, 0.013], ["C", 0.8352, 0.5019, 0.0133], ["C", 0.0032, 0.8376, 0.0149], ["C", 0.0005, 0.3325, 0.0131], ["Si", 0.1664, 0.6664, 0.0555], ["Si", 0.3334, 1.0, 0.0555], ["Si", 0.1672, 0.1671, 0.055], ["Si", 0.334, 0.4999, 0.0546], ["Si", 0.5002, 0.8333, 0.055], ["Si", 0.501, 0.334, 0.0543], ["Si", 0.6661, 0.6662, 0.0548], ["Si", 0.8335, 0.0, 0.0553], ["Si", 0.6672, 0.1677, 0.0546], ["Si", 0.8331, 0.4997, 0.0547], ["Si", 0.0009, 0.8342, 0.0557], ["Si", 1.0, 0.333, 0.0546], ["C", 0.1667, 0.5, 0.0689], ["C", 0.3333, 0.8333, 0.0689], ["C", 0.1667, 1.0, 0.0689], ["C", 0.3333, 0.3333, 0.0689], ["C", 0.5, 0.6667, 0.0689], ["C", 0.5, 0.1667, 0.0689], ["C", 0.6667, 0.5, 0.0689], ["C", 0.8333, 0.8333, 0.0689], ["C", 0.6667, 1.0, 0.0689], ["C", 0.8333, 0.3333, 0.0689], ["C", 0.0, 0.6667, 0.0689], ["C", 0.0, 0.1667, 0.0689], ["Si", 0.1667, 0.5, 0.1104], ["Si", 0.3333, 0.8333, 0.1104], ["Si", 0.1667, 1.0, 0.1104], ["Si", 0.3333, 0.3333, 0.1104], ["Si", 0.5, 0.6667, 0.1104], ["Si", 0.5, 0.1667, 0.1104], ["Si", 0.6667, 0.5, 0.1104], ["Si", 0.8333, 0.8333, 0.1104], ["Si", 0.6667, 1.0, 0.1104], ["Si", 0.8333, 0.3333, 0.1104], ["Si", 0.0, 0.6667, 0.1104], ["Si", 0.0, 0.1667, 0.1104], ["C", 0.1667, 0.6667, 0.1242], ["C", 0.3333, 0.0, 0.1242], ["C", 0.1667, 0.1667, 0.1242], ["C", 0.3333, 0.5, 0.1242], ["C", 0.5, 0.8333, 0.1242], ["C", 0.5, 0.3333, 0.1242], ["C", 0.6667, 0.6667, 0.1242], ["C", 0.8333, 0.0, 0.1242], ["C", 0.6667, 0.1667, 0.1242], ["C", 0.8333, 0.5, 0.1242], ["C", 0.0, 0.8333, 0.1242], ["C", 0.0, 0.3333, 0.1242], ["Si", 0.1667, 0.6667, 0.1656], ["Si", 0.3333, 0.0, 0.1656], ["Si", 0.1667, 0.1667, 0.1656], ["Si", 0.3333, 0.5, 0.1656], ["Si", 0.5, 0.8333, 0.1656], ["Si", 0.5, 0.3333, 0.1656], ["Si", 0.6667, 0.6667, 0.1656], ["Si", 0.8333, 0.0, 0.1656], ["Si", 0.6667, 0.1667, 0.1656], ["Si", 0.8333, 0.5, 0.1656], ["Si", 0.0, 0.8333, 0.1656], ["Si", 0.0, 0.3333, 0.1656], ["C", 1.0, 0.5, 0.1793], ["C", 0.1667, 0.8333, 0.1793], ["C", 0.0, 0.0, 0.1793], ["C", 0.1667, 0.3333, 0.1793], ["C", 0.3333, 0.6667, 0.1793], ["C", 0.3333, 0.1667, 0.1793], ["C", 0.5, 0.5, 0.1793], ["C", 0.6667, 0.8333, 0.1793], ["C", 0.5, 1.0, 0.1793], ["C", 0.6667, 0.3333, 0.1793], ["C", 0.8333, 0.6667, 0.1793], ["C", 0.8333, 0.1667, 0.1793], ["Si", 1.0, 0.5, 0.2208], ["Si", 0.1667, 0.8333, 0.2208], ["Si", 0.0, 0.0, 0.2208], ["Si", 0.1667, 0.3333, 0.2208], ["Si", 0.3333, 0.6667, 0.2208], ["Si", 0.3333, 0.1667, 0.2208], ["Si", 0.5, 0.5, 0.2208], ["Si", 0.6667, 0.8333, 0.2208], ["Si", 0.5, 1.0, 0.2208], ["Si", 0.6667, 0.3333, 0.2208], ["Si", 0.8333, 0.6667, 0.2208], ["Si", 0.8333, 0.1667, 0.2208], ["C", 0.1667, 0.6667, 0.2346], ["C", 0.3333, 0.0, 0.2346], ["C", 0.1667, 0.1667, 0.2346], ["C", 0.3333, 0.5, 0.2346], ["C", 0.5, 0.8333, 0.2346], ["C", 0.5, 0.3333, 0.2346], ["C", 0.6667, 0.6667, 0.2346], ["C", 0.8333, 0.0, 0.2346], ["C", 0.6667, 0.1667, 0.2346], ["C", 0.8333, 0.5, 0.2346], ["C", 0.0, 0.8333, 0.2346], ["C", 0.0, 0.3333, 0.2346], ["H", 0.1667, 0.6667, 0.2581], ["H", 0.3333, 0.0, 0.2581], ["H", 0.1667, 0.1667, 0.2581], ["H", 0.3333, 0.5, 0.2581], ["H", 0.5, 0.8333, 0.2581], ["H", 0.5, 0.3333, 0.2581], ["H", 0.6667, 0.6667, 0.2581], ["H", 0.8333, 0.0, 0.2581], ["H", 0.6667, 0.1667, 0.2581], ["H", 0.8333, 0.5, 0.2581], ["H", 0.0, 0.8333, 0.2581], ["H", 0.0, 0.3333, 0.2581], ["La", 0.529, 0.1313, 0.7934], ["O", 0.6204, 0.8196, 0.7156], ["O", 0.3717, 0.4119, 0.7504], ["Er", 0.7336, 0.5611, 0.9306], ["La", 0.9655, 0.8849, 0.6813], ["Er", 0.3292, 0.3116, 0.6656], ["La", 0.5122, 0.1612, 0.925], ["O", 0.1614, 0.8407, 0.6371], ["O", 0.7447, 0.6032, 0.8471], ["O", 0.9526, 0.679, 0.7795], ["O", 0.1245, 0.4371, 0.911], ["O", 0.1028, 0.7944, 0.7037], ["O", 0.5979, 0.0016, 0.9056], ["O", 0.2788, 0.043, 0.7622], ["O", 0.6685, 0.4565, 0.7524], ["O", 0.2956, 0.1813, 0.9114], ["Er", 0.6717, 0.5098, 0.6667], ["Er", 0.2578, 0.1237, 0.8651], ["O", 0.0066, 0.5024, 0.964], ["O", 0.3205, 0.6674, 0.9646], ["O", 0.5256, 0.0943, 0.7397], ["Er", 0.1618, 0.6387, 0.9285], ["O", 0.8517, 0.6944, 0.966], ["Er", 0.623, 0.3644, 0.8571], ["O", 0.5285, 0.3597, 0.8125], ["Er", 0.9194, 0.9876, 0.8474], ["La", 0.5659, 0.1237, 0.6637], ["O", 0.8376, 0.8791, 0.8058], ["Er", 0.1726, 0.694, 0.6675], ["O", 0.6763, 0.3436, 0.6359], ["La", 0.933, 0.5494, 0.7337], ["O", 0.4254, 0.9011, 0.8141], ["O", 0.7434, 0.7565, 0.9079], ["O", 0.9518, 0.0406, 0.7292], ["Er", 0.7481, 0.147, 0.869], ["O", 0.0306, 0.9606, 0.891], ["La", 0.1329, 0.3219, 0.7331], ["O", 0.2163, 0.6959, 0.754], ["O", 0.4316, 0.6421, 0.8366], ["La", 0.1746, 0.7142, 0.8009], ["O", 0.9244, 0.3359, 0.7525], ["O", 0.6719, 0.8424, 0.9644], ["Er", 0.3101, 0.89, 0.7293], ["O", 0.122, 0.4807, 0.8103], ["La", 0.7369, 0.0641, 0.7318], ["Er", 0.6092, 0.84, 0.8067], ["Er", 0.5071, 0.7353, 0.6726], ["O", 0.0043, 0.5094, 0.6371], ["O", 0.7058, 0.0611, 0.7854], ["Er", 0.4987, 0.8291, 0.9373], ["O", 0.6615, 0.8352, 0.6383], ["O", 0.6832, 0.3455, 0.9613], ["O", 0.0988, 0.2212, 0.7823], ["O", 0.8984, 0.1516, 0.902], ["Er", 0.8446, 0.9709, 0.9293], ["O", 0.7418, 0.2815, 0.8294], ["O", 0.9711, 0.6528, 0.9143], ["O", 0.5453, 0.4521, 0.8974], ["O", 0.7978, 0.155, 0.6353], ["La", 0.981, 0.7322, 0.8681], ["O", 0.5793, 0.6501, 0.7818], ["La", 0.3491, 0.4294, 0.8013], ["O", 0.1644, 0.6809, 0.8595], ["Er", 0.7278, 0.578, 0.796], ["Er", 0.5779, 0.6534, 0.874], ["O", 0.3535, 0.1638, 0.6365], ["O", 0.4055, 0.6603, 0.9017], ["La", 0.0357, 0.9809, 0.7716], ["Er", 0.9224, 0.2711, 0.7985], ["O", 0.9532, 0.2004, 0.8431], ["O", 0.4786, 0.5292, 0.6909], ["O", 0.2824, 0.3238, 0.8512], ["Er", 0.9646, 0.3208, 0.6626], ["Er", 0.327, 0.3924, 0.9283], ["O", 0.5018, 0.4973, 0.6359], ["O", 0.1084, 0.9454, 0.8352], ["O", 0.6797, 0.9096, 0.8539], ["O", 0.7748, 0.2104, 0.6915], ["O", 0.2328, 0.2029, 0.7057], ["La", 0.1484, 0.9551, 0.9352], ["O", 0.9997, 0.0031, 0.9648], ["O", 0.7451, 0.3247, 0.8979], ["O", 0.8384, 0.6791, 0.6384], ["La", 0.1595, 0.4458, 0.86], ["O", 0.8311, 0.1489, 0.9637], ["O", 0.3013, 0.8718, 0.916], ["La", 0.4076, 0.8557, 0.8667], ["O", 0.3967, 0.8625, 0.6859], ["O", 0.4976, 0.002, 0.9647], ["Er", 0.4372, 0.2551, 0.7325], ["O", 0.4658, 0.123, 0.8661], ["O", 0.0021, 0.0086, 0.6386], ["Er", 0.903, 0.3168, 0.9311], ["O", 0.5225, 0.2905, 0.6877], ["O", 0.1602, 0.3308, 0.6385], ["O", 0.3365, 0.1534, 0.9646], ["O", 0.0869, 0.4867, 0.6966], ["O", 0.5081, 0.5002, 0.9615], ["Er", 0.5934, 0.6137, 0.7328], ["O", 0.7938, 0.6536, 0.7034], ["O", 0.3308, 0.6693, 0.6377], ["O", 0.1739, 0.3311, 0.9636]]}, "structure_after_r2scan": {"lattice_angstrom": [[9.228, 5.328, 0.0], [-9.228, 5.328, 0.0], [0.0, 0.0, 45.619]], "sites_fractional": [["Si", 0.9984, 0.4995, 0.6016], ["Si", 0.1596, 0.8291, 0.6026], ["Si", 0.9996, 0.0013, 0.6025], ["Si", 0.1642, 0.3305, 0.6016], ["Si", 0.3303, 0.6634, 0.602], ["Si", 0.3351, 0.1667, 0.6014], ["Si", 0.4992, 0.499, 0.6003], ["Si", 0.6683, 0.8334, 0.6027], ["Si", 0.4967, 0.997, 0.5918], ["Si", 0.6662, 0.3361, 0.6007], ["Si", 0.8326, 0.6681, 0.602], ["Si", 0.826, 0.1607, 0.6004], ["C", 0.1656, 0.666, 0.5878], ["C", 0.3285, 0.9961, 0.5875], ["C", 0.1674, 0.1662, 0.5876], ["C", 0.331, 0.4986, 0.5875], ["C", 0.499, 0.8304, 0.5875], ["C", 0.4996, 0.3326, 0.5865], ["C", 0.6659, 0.667, 0.5874], ["C", 0.8319, 0.9984, 0.5874], ["C", 0.6628, 0.1666, 0.5861], ["C", 0.8335, 0.5011, 0.5875], ["C", 0.9983, 0.8338, 0.5877], ["C", 0.9965, 0.3307, 0.5879], ["Si", 0.1657, 0.6659, 0.5462], ["Si", 0.3314, 0.9992, 0.5449], ["Si", 0.1668, 0.167, 0.5462], ["Si", 0.3322, 0.4992, 0.5461], ["Si", 0.5, 0.8318, 0.545], ["Si", 0.4999, 0.3337, 0.5456], ["Si", 0.6674, 0.6672, 0.5461], ["Si", 0.8337, 0.9992, 0.5461], ["Si", 0.6666, 0.1675, 0.5444], ["Si", 0.8334, 0.5009, 0.5461], ["Si", 0.9992, 0.8329, 0.5463], ["Si", 0.9999, 0.3328, 0.5462], ["C", 0.1667, 0.5, 0.5319], ["C", 0.3333, 0.8333, 0.5319], ["C", 0.1667, 1.0, 0.5319], ["C", 0.3333, 0.3333, 0.5319], ["C", 0.5, 0.6667, 0.5319], ["C", 0.5, 0.1667, 0.5319], ["C", 0.6667, 0.5, 0.5319], ["C", 0.8333, 0.8333, 0.5319], ["C", 0.6667, 1.0, 0.5319], ["C", 0.8333, 0.3333, 0.5319], ["C", 0.0, 0.6667, 0.5319], ["C", 0.0, 0.1667, 0.5319], ["Si", 0.1667, 0.5, 0.4903], ["Si", 0.3333, 0.8333, 0.4903], ["Si", 0.1667, 1.0, 0.4903], ["Si", 0.3333, 0.3333, 0.4903], ["Si", 0.5, 0.6667, 0.4903], ["Si", 0.5, 0.1667, 0.4903], ["Si", 0.6667, 0.5, 0.4903], ["Si", 0.8333, 0.8333, 0.4903], ["Si", 0.6667, 1.0, 0.4903], ["Si", 0.8333, 0.3333, 0.4903], ["Si", 0.0, 0.6667, 0.4903], ["Si", 0.0, 0.1667, 0.4903], ["C", 0.1667, 0.6667, 0.4765], ["C", 0.3333, 0.0, 0.4765], ["C", 0.1667, 0.1667, 0.4765], ["C", 0.3333, 0.5, 0.4765], ["C", 0.5, 0.8333, 0.4765], ["C", 0.5, 0.3333, 0.4765], ["C", 0.6667, 0.6667, 0.4765], ["C", 0.8333, 0.0, 0.4765], ["C", 0.6667, 0.1667, 0.4765], ["C", 0.8333, 0.5, 0.4765], ["C", 0.0, 0.8333, 0.4765], ["C", 0.0, 0.3333, 0.4765], ["Si", 0.1667, 0.6667, 0.4351], ["Si", 0.3333, 0.0, 0.4351], ["Si", 0.1667, 0.1667, 0.4351], ["Si", 0.3333, 0.5, 0.4351], ["Si", 0.5, 0.8333, 0.4351], ["Si", 0.5, 0.3333, 0.4351], ["Si", 0.6667, 0.6667, 0.4351], ["Si", 0.8333, 0.0, 0.4351], ["Si", 0.6667, 0.1667, 0.4351], ["Si", 0.8333, 0.5, 0.4351], ["Si", 0.0, 0.8333, 0.4351], ["Si", 0.0, 0.3333, 0.4351], ["C", 1.0, 0.5, 0.4215], ["C", 0.1667, 0.8333, 0.4215], ["C", 0.0, 0.0, 0.4215], ["C", 0.1667, 0.3333, 0.4215], ["C", 0.3333, 0.6667, 0.4215], ["C", 0.3333, 0.1667, 0.4215], ["C", 0.5, 0.5, 0.4215], ["C", 0.6667, 0.8333, 0.4215], ["C", 0.5, 1.0, 0.4215], ["C", 0.6667, 0.3333, 0.4215], ["C", 0.8333, 0.6667, 0.4215], ["C", 0.8333, 0.1667, 0.4215], ["Si", 1.0, 0.5, 0.38], ["Si", 0.1667, 0.8333, 0.38], ["Si", 0.0, 0.0, 0.38], ["Si", 0.1667, 0.3333, 0.38], ["Si", 0.3333, 0.6667, 0.38], ["Si", 0.3333, 0.1667, 0.38], ["Si", 0.5, 0.5, 0.38], ["Si", 0.6667, 0.8333, 0.38], ["Si", 0.5, 1.0, 0.38], ["Si", 0.6667, 0.3333, 0.38], ["Si", 0.8333, 0.6667, 0.38], ["Si", 0.8333, 0.1667, 0.38], ["C", 0.1667, 0.6667, 0.3661], ["C", 0.3333, 0.0, 0.3661], ["C", 0.1667, 0.1667, 0.3661], ["C", 0.3333, 0.5, 0.3661], ["C", 0.5, 0.8333, 0.3661], ["C", 0.5, 0.3333, 0.3661], ["C", 0.6667, 0.6667, 0.3661], ["C", 0.8333, 0.0, 0.3661], ["C", 0.6667, 0.1667, 0.3661], ["C", 0.8333, 0.5, 0.3661], ["C", 0.0, 0.8333, 0.3661], ["C", 0.0, 0.3333, 0.3661], ["H", 0.1667, 0.6667, 0.3427], ["H", 0.3333, 0.0, 0.3427], ["H", 0.1667, 0.1667, 0.3427], ["H", 0.3333, 0.5, 0.3427], ["H", 0.5, 0.8333, 0.3427], ["H", 0.5, 0.3333, 0.3427], ["H", 0.6667, 0.6667, 0.3427], ["H", 0.8333, 0.0, 0.3427], ["H", 0.6667, 0.1667, 0.3427], ["H", 0.8333, 0.5, 0.3427], ["H", 0.0, 0.8333, 0.3427], ["H", 0.0, 0.3333, 0.3427], ["Si", 0.9976, 0.4968, 0.999], ["Si", 0.1678, 0.8334, 0.0094], ["Si", 0.0008, 0.0047, 0.0006], ["Si", 0.1689, 0.3339, 0.9984], ["Si", 0.3321, 0.6662, 0.9997], ["Si", 0.3347, 0.1676, 0.9999], ["Si", 0.5016, 0.5008, 0.9973], ["Si", 0.6672, 0.8337, 0.9994], ["Si", 0.5023, 0.0014, 0.9997], ["Si", 0.6699, 0.3364, 0.9973], ["Si", 0.836, 0.6705, 0.9998], ["Si", 0.8332, 0.1633, 0.999], ["C", 0.1648, 0.6641, 0.014], ["C", 0.3356, 0.0007, 0.0145], ["C", 0.1685, 0.1681, 0.0137], ["C", 0.3353, 0.5014, 0.0127], ["C", 0.4997, 0.8332, 0.0133], ["C", 0.5024, 0.3348, 0.0124], ["C", 0.6669, 0.6669, 0.0129], ["C", 0.8327, 0.9988, 0.0141], ["C", 0.6683, 0.1691, 0.0127], ["C", 0.8344, 0.5016, 0.0129], ["C", 0.002, 0.837, 0.0145], ["C", 0.0003, 0.3322, 0.0129], ["Si", 0.166, 0.665, 0.0561], ["Si", 0.3344, 0.0008, 0.0563], ["Si", 0.167, 0.1678, 0.0549], ["Si", 0.3345, 0.5003, 0.0543], ["Si", 0.5006, 0.8331, 0.0548], ["Si", 0.5008, 0.3344, 0.0542], ["Si", 0.6657, 0.6658, 0.0545], ["Si", 0.8331, 0.0001, 0.0551], ["Si", 0.6674, 0.1675, 0.0544], ["Si", 0.8323, 0.499, 0.0545], ["Si", 0.9996, 0.834, 0.0563], ["Si", 0.9995, 0.3325, 0.0544], ["C", 0.1667, 0.5, 0.0689], ["C", 0.3333, 0.8333, 0.0689], ["C", 0.1667, 1.0, 0.0689], ["C", 0.3333, 0.3333, 0.0689], ["C", 0.5, 0.6667, 0.0689], ["C", 0.5, 0.1667, 0.0689], ["C", 0.6667, 0.5, 0.0689], ["C", 0.8333, 0.8333, 0.0689], ["C", 0.6667, 1.0, 0.0689], ["C", 0.8333, 0.3333, 0.0689], ["C", 0.0, 0.6667, 0.0689], ["C", 0.0, 0.1667, 0.0689], ["Si", 0.1667, 0.5, 0.1104], ["Si", 0.3333, 0.8333, 0.1104], ["Si", 0.1667, 1.0, 0.1104], ["Si", 0.3333, 0.3333, 0.1104], ["Si", 0.5, 0.6667, 0.1104], ["Si", 0.5, 0.1667, 0.1104], ["Si", 0.6667, 0.5, 0.1104], ["Si", 0.8333, 0.8333, 0.1104], ["Si", 0.6667, 1.0, 0.1104], ["Si", 0.8333, 0.3333, 0.1104], ["Si", 0.0, 0.6667, 0.1104], ["Si", 0.0, 0.1667, 0.1104], ["C", 0.1667, 0.6667, 0.1242], ["C", 0.3333, 0.0, 0.1242], ["C", 0.1667, 0.1667, 0.1242], ["C", 0.3333, 0.5, 0.1242], ["C", 0.5, 0.8333, 0.1242], ["C", 0.5, 0.3333, 0.1242], ["C", 0.6667, 0.6667, 0.1242], ["C", 0.8333, 0.0, 0.1242], ["C", 0.6667, 0.1667, 0.1242], ["C", 0.8333, 0.5, 0.1242], ["C", 0.0, 0.8333, 0.1242], ["C", 0.0, 0.3333, 0.1242], ["Si", 0.1667, 0.6667, 0.1656], ["Si", 0.3333, 0.0, 0.1656], ["Si", 0.1667, 0.1667, 0.1656], ["Si", 0.3333, 0.5, 0.1656], ["Si", 0.5, 0.8333, 0.1656], ["Si", 0.5, 0.3333, 0.1656], ["Si", 0.6667, 0.6667, 0.1656], ["Si", 0.8333, 0.0, 0.1656], ["Si", 0.6667, 0.1667, 0.1656], ["Si", 0.8333, 0.5, 0.1656], ["Si", 0.0, 0.8333, 0.1656], ["Si", 0.0, 0.3333, 0.1656], ["C", 1.0, 0.5, 0.1793], ["C", 0.1667, 0.8333, 0.1793], ["C", 0.0, 0.0, 0.1793], ["C", 0.1667, 0.3333, 0.1793], ["C", 0.3333, 0.6667, 0.1793], ["C", 0.3333, 0.1667, 0.1793], ["C", 0.5, 0.5, 0.1793], ["C", 0.6667, 0.8333, 0.1793], ["C", 0.5, 1.0, 0.1793], ["C", 0.6667, 0.3333, 0.1793], ["C", 0.8333, 0.6667, 0.1793], ["C", 0.8333, 0.1667, 0.1793], ["Si", 1.0, 0.5, 0.2208], ["Si", 0.1667, 0.8333, 0.2208], ["Si", 0.0, 0.0, 0.2208], ["Si", 0.1667, 0.3333, 0.2208], ["Si", 0.3333, 0.6667, 0.2208], ["Si", 0.3333, 0.1667, 0.2208], ["Si", 0.5, 0.5, 0.2208], ["Si", 0.6667, 0.8333, 0.2208], ["Si", 0.5, 1.0, 0.2208], ["Si", 0.6667, 0.3333, 0.2208], ["Si", 0.8333, 0.6667, 0.2208], ["Si", 0.8333, 0.1667, 0.2208], ["C", 0.1667, 0.6667, 0.2346], ["C", 0.3333, 0.0, 0.2346], ["C", 0.1667, 0.1667, 0.2346], ["C", 0.3333, 0.5, 0.2346], ["C", 0.5, 0.8333, 0.2346], ["C", 0.5, 0.3333, 0.2346], ["C", 0.6667, 0.6667, 0.2346], ["C", 0.8333, 0.0, 0.2346], ["C", 0.6667, 0.1667, 0.2346], ["C", 0.8333, 0.5, 0.2346], ["C", 0.0, 0.8333, 0.2346], ["C", 0.0, 0.3333, 0.2346], ["H", 0.1667, 0.6667, 0.2581], ["H", 0.3333, 0.0, 0.2581], ["H", 0.1667, 0.1667, 0.2581], ["H", 0.3333, 0.5, 0.2581], ["H", 0.5, 0.8333, 0.2581], ["H", 0.5, 0.3333, 0.2581], ["H", 0.6667, 0.6667, 0.2581], ["H", 0.8333, 0.0, 0.2581], ["H", 0.6667, 0.1667, 0.2581], ["H", 0.8333, 0.5, 0.2581], ["H", 0.0, 0.8333, 0.2581], ["H", 0.0, 0.3333, 0.2581], ["La", 0.5364, 0.1365, 0.7916], ["O", 0.6372, 0.81, 0.7138], ["O", 0.3835, 0.3986, 0.7496], ["Er", 0.7297, 0.5582, 0.9307], ["La", 0.9698, 0.8559, 0.6758], ["Er", 0.3258, 0.3114, 0.665], ["La", 0.5094, 0.1688, 0.9246], ["O", 0.1521, 0.8252, 0.6382], ["O", 0.7361, 0.5935, 0.8485], ["O", 0.9697, 0.7126, 0.7826], ["O", 0.1132, 0.428, 0.9101], ["O", 0.1104, 0.7813, 0.7027], ["O", 0.5822, 0.0002, 0.9047], ["O", 0.2681, 0.0292, 0.76], ["O", 0.709, 0.4997, 0.7561], ["O", 0.2846, 0.1877, 0.9125], ["Er", 0.6629, 0.4975, 0.6663], ["Er", 0.2485, 0.1369, 0.8666], ["O", 0.0044, 0.4985, 0.9634], ["O", 0.315, 0.67, 0.9641], ["O", 0.5196, 0.0868, 0.7373], ["Er", 0.153, 0.6281, 0.9278], ["O", 0.8548, 0.6964, 0.9652], ["Er", 0.6144, 0.3559, 0.8558], ["O", 0.5329, 0.3585, 0.8115], ["Er", 0.9018, 0.9761, 0.8524], ["La", 0.5749, 0.1231, 0.6673], ["O", 0.8196, 0.8544, 0.8113], ["Er", 0.1791, 0.6799, 0.6679], ["O", 0.6704, 0.3352, 0.6364], ["La", 0.9327, 0.5532, 0.7364], ["O", 0.4258, 0.9093, 0.8139], ["O", 0.7411, 0.7533, 0.9058], ["O", 0.959, 0.065, 0.7397], ["Er", 0.7453, 0.1428, 0.8699], ["O", 0.0272, 0.9583, 0.893], ["La", 0.1266, 0.3204, 0.7353], ["O", 0.2197, 0.6888, 0.7545], ["O", 0.427, 0.6473, 0.8362], ["La", 0.1779, 0.7162, 0.8013], ["O", 0.9225, 0.3375, 0.755], ["O", 0.6635, 0.8403, 0.9634], ["Er", 0.3076, 0.8768, 0.7292], ["O", 0.0885, 0.4801, 0.8137], ["La", 0.7358, 0.0487, 0.7331], ["Er", 0.6029, 0.8384, 0.8083], ["Er", 0.5132, 0.7289, 0.6729], ["O", 0.0052, 0.5013, 0.6377], ["O", 0.7072, 0.0554, 0.786], ["Er", 0.4891, 0.8304, 0.9367], ["O", 0.659, 0.8319, 0.638], ["O", 0.6823, 0.3473, 0.9609], ["O", 0.1176, 0.2461, 0.7871], ["O", 0.8845, 0.1357, 0.9032], ["Er", 0.84, 0.9609, 0.9306], ["O", 0.7287, 0.2638, 0.831], ["O", 0.955, 0.6284, 0.9135], ["O", 0.545, 0.4477, 0.8992], ["O", 0.7976, 0.1562, 0.6352], ["La", 0.9722, 0.7288, 0.8695], ["O", 0.5769, 0.656, 0.7806], ["La", 0.3636, 0.4317, 0.8012], ["O", 0.1613, 0.6876, 0.8608], ["Er", 0.7439, 0.6124, 0.7981], ["Er", 0.5644, 0.6374, 0.8746], ["O", 0.3475, 0.1622, 0.6366], ["O", 0.3995, 0.6479, 0.9032], ["La", 0.0436, 0.9888, 0.7801], ["Er", 0.9217, 0.2663, 0.8002], ["O", 0.9494, 0.1888, 0.8446], ["O", 0.4816, 0.5233, 0.6904], ["O", 0.3123, 0.3516, 0.8544], ["Er", 0.9697, 0.314, 0.6626], ["Er", 0.3273, 0.4032, 0.928], ["O", 0.4991, 0.4927, 0.6359], ["O", 0.0992, 0.9724, 0.8355], ["O", 0.6662, 0.9096, 0.8548], ["O", 0.7839, 0.2017, 0.6923], ["O", 0.2201, 0.1968, 0.7036], ["La", 0.1523, 0.9618, 0.9355], ["O", 0.9969, 0.9999, 0.9649], ["O", 0.738, 0.3123, 0.8978], ["O", 0.83, 0.6684, 0.638], ["La", 0.1631, 0.453, 0.8595], ["O", 0.8313, 0.1484, 0.9634], ["O", 0.2906, 0.8596, 0.918], ["La", 0.4055, 0.8638, 0.8666], ["O", 0.3994, 0.8488, 0.6867], ["O", 0.4945, 0.0008, 0.9643], ["Er", 0.3989, 0.2237, 0.7301], ["O", 0.4444, 0.1251, 0.8676], ["O", 0.9998, 0.0052, 0.6379], ["Er", 0.8963, 0.3105, 0.9306], ["O", 0.5158, 0.2829, 0.6883], ["O", 0.1601, 0.3268, 0.6379], ["O", 0.3362, 0.1491, 0.965], ["O", 0.0963, 0.4761, 0.6955], ["O", 0.507, 0.501, 0.9611], ["Er", 0.5979, 0.601, 0.7328], ["O", 0.7948, 0.6345, 0.7013], ["O", 0.3362, 0.6682, 0.6377], ["O", 0.1774, 0.3338, 0.9632]]}, "definitions": "The barrier for holes is the channel's valence edge less the insulator's, and that for electrons is the insulator's conduction edge less the channel's. By our own rule, the glass's valence edge passes over one filled level for every 20 anions, which in oxides usually puts it 0.2 to 0.7 eV under the highest, and with nitrogen can put it further. Its conduction edge passes over up to as many empty levels that are spread over fewer than ten atoms.", "run_times": ["r²SCAN and HSE06 on the channel's crystal in our DFT code (8 atoms): 8 s on 16 vCPUs (Intel Xeon).", "melt, quench and vibrations of the glass with PET-MAD, 6 runs (95 atoms): 1,516 to 1,742 s each on 4 vCPUs (AMD EPYC).", "r²SCAN relaxation of the glass in our DFT code, 6 runs (95 atoms): 236 to 958 s each on 16 vCPUs (Intel Xeon).", "levels of the glass in our DFT code, once with HSE06 and twice with dielectric-dependent PBE0, 6 runs (95 atoms): 348 to 632 s each on 16 vCPUs (Intel Xeon).", "melt and quench of the insulator on the channel with PET-MAD, 10 runs (270 atoms): 1,039 to 1,604 s each on 16 vCPUs (AMD EPYC).", "r²SCAN relaxation of the stack in our DFT code, 10 runs (366 atoms): 341 to 584 s each on 16 vCPUs (Intel Xeon)."]}